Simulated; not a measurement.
{"formula": "C11H11N9O3", "space_group": "P-1", "property": "spin–orbit splittings at the band edges", "method": {"name": "r²SCAN with spin–orbit coupling", "program": "dft", "known_error": "In our tests on 11 semiconductors with no atom heavier than tellurium, r²SCAN's split-off energies were typically 5% under the measured ones (in Carrier and Wei, arXiv:cond-mat/0403409), while its gaps are usually too narrow, and its spin splittings have had only one test against measurement (Sakano et al., arXiv:1205.3005)."}, "notes": ["The bands, and so the gap, were made self-consistent with spin–orbit coupling, with no atom moved.", "The crystal has an inversion, which with time reversal keeps every level twofold, so no band's spins are split.", "Coordinates of k are in the reciprocal axes of the conventional cell.", "The remaining notes are on the crystal's structure and ground state.", "In a crystal of molecules, the gap in r²SCAN+rVV10 was typically 35 to 45% narrower than by G₀W₀ in our tests."], "values": {"r²SCAN_gap_without_the_coupling_eV": 2.54, "r²SCAN_gap_with_the_coupling_eV": 2.54, "valence_top_at": "zone-boundary point k = (0.5, 0, 0)", "conduction_bottom_at": "Γ", "valence_spin_splitting_meV": 0, "valence_spin_splitting_coefficient_α_eV_Å": 0, "conduction_spin_splitting_meV": 0, "conduction_spin_splitting_coefficient_α_eV_Å": 0}, "structure": {"cell": {"a": 8.204, "b": 9.12, "c": 10.296, "alpha": 68.02, "beta": 91.91, "gamma": 63.16}, "sites": [["C", "2i", 0.0154, 0.2437, 0.4004], ["C", "2i", 0.0137, 0.49, 0.2569], ["C", "2i", 0.0271, 0.3185, 0.8023], ["C", "2i", 0.1162, 0.3576, 0.2108], ["C", "2i", 0.1882, 0.0444, 0.2827], ["C", "2i", 0.2895, 0.6889, 0.8638], ["C", "2i", 0.3478, 0.9119, 0.128], ["C", "2i", 0.3812, 0.5297, 0.8451], ["C", "2i", 0.388, 0.8306, 0.677], ["C", "2i", 0.4059, 0.3414, 0.4503], ["C", "2i", 0.4807, 0.6703, 0.6604], ["H", "2i", 0.0099, 0.8516, 0.5148], ["H", "2i", 0.1754, 0.0847, 0.7759], ["H", "2i", 0.2003, 0.2666, 0.6643], ["H", "2i", 0.2139, 0.6938, 0.9483], ["H", "2i", 0.2231, 0.527, 0.5135], ["H", "2i", 0.239, 0.8791, 0.1101], ["H", "2i", 0.3203, 0.6114, 0.3735], ["H", "2i", 0.3767, 0.4084, 0.9133], ["H", "2i", 0.3937, 0.9516, 0.6089], ["H", "2i", 0.392, 0.9564, 0.0292], ["H", "2i", 0.4668, 0.7929, 0.2145], ["O", "2i", 0.0449, 0.7384, 0.1019], ["O", "2i", 0.1774, 0.9108, 0.3553], ["O", "2i", 0.4, 0.206, 0.5352], ["N", "2i", 0.0458, 0.5848, 0.6268], ["N", "2i", 0.1139, 0.2019, 0.304], ["N", "2i", 0.1452, 0.2164, 0.7447], ["N", "2i", 0.2071, 0.3553, 0.1037], ["N", "2i", 0.2707, 0.0625, 0.1683], ["N", "2i", 0.283, 0.2122, 0.0836], ["N", "2i", 0.2924, 0.8395, 0.7791], ["N", "2i", 0.3124, 0.5058, 0.4473], ["N", "2i", 0.4766, 0.5203, 0.7441]], "relaxed_in": "r²SCAN+rVV10", "starting_structure": "a measured one from the Crystallography Open Database"}, "ground_state": {"method": "r²SCAN+rVV10", "program": "dft", "energy_above_hull_meV_per_atom": 229, "magnetic_order": "none"}, "notes_on_the_results": {"notes": ["Without the coupling, neither edge is a threefold level that lies clear of the other bands, so no split-off energy is given.", "The remaining notes are on the crystal's structure and ground state.", "Its volume ends 8% smaller than in the measured structure from which it began. The calculation leaves out thermal and zero-point expansion."]}, "run_times": {"this_property": ["r²SCAN single point, 2 runs (68 atoms): 19 s (3×3×3 k-mesh) and 39 s (80 k-points) on 16 vCPUs (Intel Xeon).", "r²SCAN single point with band energies, 3 runs (68 atoms, 3×3×3 k-mesh): from 20 s (bands at 15 k-points) to 46 s (bands at 97 k-points) on 16 vCPUs (Intel Xeon), summing to 96 s.", "r²SCAN+SOC single point with band energies (68 atoms, 3×3×3 k-mesh, with a search for the band edges over many further k-points): 63 s on 16 vCPUs (Intel Xeon).", "Together these used 58 vCPU-minutes."]}}